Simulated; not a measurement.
{"formula": "Na2NpSe3", "space_group": "C2/m", "property": "orbital make-up of the electronic states", "method": {"name": "r²SCAN+rVV10, with Löwdin's projections of the states", "program": "our DFT code", "known_error": "In our tests on 61 crystals, our DFT code and VASP agreed within 0.05 eV on a centre and 1 point on a share nine times in ten, but another choice of orbitals often changes a share by 10 to 60% of itself, and typically moves a centre by 0.1 eV, or by 0.3 for an early metal's d and 0.7 for a metal's p."}, "notes": ["Our DFT code projects the states on free atoms' orbitals, made orthogonal by Löwdin's method, and our own script averages over energy, so counts and shares are approximate.", "A shell's centre is the mean energy of the middle 80% of its filled states, over all its element's atoms, and its marks are the means around their 10% and 90% points. Its count includes its share of the bonds, so a formally empty shell has one too.", "Energies are from the valence-band top, and states are counted down to −12 eV, or −17 for Np 6d and Se 4p. A shell may have gaps between its marks, so its centre is a mean and needn't be a level. Weight in a distant band can pull a mark far out, and the centre too.", "In reality the 5f states of Np are much changed by spin–orbit coupling and by correlation, which are left out, so their figures are only a rough guide.", "The shares of the highest filled and the lowest empty state are means over any states that are degenerate with them. Those within 0.3 eV can differ, since a flatter band nearby can outweigh that state.", "The rest of the states lies in shells that aren't named, such as most elements' outer s, or in no orbital, as between the atoms. Most metals' empty p shells aren't projected on, so their neighbours' counts and shares take in part of that weight.", "The d shell of Np is wide enough to take in part of the neighbours' states, so its weight in the filled states can be too high.", "These states are calculated without spin–orbit coupling, which would split Se 4p.", "The remaining notes are on the crystal's structure and ground state.", "A partly filled 5f shell has several states in r²SCAN, and a calculation can end in one that is up to 0.1 eV per atom above the lowest, with another gap and another ranking of the magnetic orders.", "The ground state's moments on neptunium are the spins alone, without the orbital moments that spin–orbit coupling brings. The real moments on neptunium, and their order, may be quite different, or they may vanish.", "r²SCAN puts the filled 5f levels of neptunium too high and the empty ones too low, so the real gap may be much wider than r²SCAN's.", "With spin–orbit coupling a gap in r²SCAN+rVV10 is usually too narrow, so it needn't be nearer the real one than the gap without.", "r²SCAN+rVV10 can choose the wrong magnetic order, or give one to a crystal that really has none."], "caution": "The crystal's structure or ground state is in some doubt; see the notes after the results.", "values": {"filled_shells": {"Np 6d": {"electrons_per_atom": 2.3, "centre_eV": null, "lower_mark_eV": null, "upper_mark_eV": -1.2}, "Np 5f": {"electrons_per_atom": 3.9, "centre_eV": -0.68, "lower_mark_eV": -1.6, "upper_mark_eV": -0.2}, "Se 4p": {"electrons_per_atom": 4.7, "centre_eV": -1.59, "lower_mark_eV": -2.8, "upper_mark_eV": -0.5}}, "shares_within_0.3_eV_of_the_valence_band_top_percent": {"Np 5f": 58, "Se 4p": 39, "Np 6d": 1, "the rest": 2}, "shares_within_0.3_eV_of_the_conduction_band_bottom_percent": {"Np 5f": 85, "Se 4p": 10, "Np 6d": 3, "the rest": 2}, "shares_of_the_highest_filled_state_percent": {"Np 5f": 54, "Se 4p": 44, "Np 6d": 1, "the rest": 1}, "shares_of_the_lowest_empty_state_percent": {"Np 5f": 88, "Se 4p": 5, "Np 6d": 4, "the rest": 2}}, "structure": {"cell": {"a": 7.228, "b": 12.516, "c": 7.22, "beta": 109.56}, "sites": [["Na", "2a", 0, 0, 0], ["Na", "2d", 0, 0.5, 0.5], ["Na", "4g", 0, 0.3399, 0], ["Np", "4h", 0, 0.1673, 0.5], ["Se", "4i", 0.2264, 0, 0.7341], ["Se", "8j", 0.2452, 0.1763, 0.2664]], "relaxed_in": "r²SCAN+rVV10", "starting_structure": "a calculated one, made by putting other elements into a structure from the Materials Project or the Crystallography Open Database and relaxing it with the learned potential PET-OMat"}, "ground_state": {"method": "r²SCAN+rVV10", "program": "our DFT code", "energy_above_hull_meV_per_atom": 0, "magnetic_order": "antiferromagnetic"}, "notes_on_the_results": {"notes": ["Part of Np 6d lies far down, among the s bands, which pull its lower mark down to −11.7 eV, and can pull its centre too, which comes out at −3.36 eV, so neither is given as a value.", "The remaining notes are on the crystal's structure and ground state.", "The ground state's band edges weren't searched for again with spin–orbit coupling, so its gap with that may be too wide."]}, "run_times": {"this_property": ["Our DFT code, r²SCAN+rVV10 single point with density of states (24 atoms, 48 k-points, 320-point k-mesh for the density of states, spin-polarised): 9.3 min on 16 vCPUs (AMD EPYC)."]}}